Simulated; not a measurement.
{"formula": "NiInO3", "space_group": "Pnma", "property": "lattice thermal conductivity", "of": {"temperature_K": 300}, "method": {"name": "harmonic phonons by finite displacements in r²SCAN+U", "program": "Our DFT code for the forces and phonopy 4.13 for the interpolation, with our own scripts for the force constants and sums", "known_error": "In our tests of r²SCAN, 11 of 136 crystals with a measured structure had an imaginary mode, and in 7 crystals whose lowest mode was at 20i to 73i cm⁻¹, VASP's lay within 9 cm⁻¹ of it."}, "notes": ["The electrons are smeared by 0.15 eV, which weakens any anomaly that comes from the Fermi surface.", "r²SCAN can invent an imaginary mode in a magnetic metal: in our test it gave a stable ferromagnet (hcp Co) a large one, in two programs.", "The k-points can move a metal's low modes far: in our tests a denser mesh raised one by half in one metal, and made a large imaginary one real in another.", "The spectrum is that of this magnetic state, and weak moments that the real metal lacks could hide an instability.", "The remaining notes are on the crystal's structure and ground state.", "r²SCAN+U can choose the wrong magnetic order, or give one to a crystal that really has none."], "caution": "Some of these results are doubtful; see the notes after them.", "structure": {"cell": {"a": 5.315, "b": 7.514, "c": 5.09}, "sites": [["Ni", "4a", 0, 0, 0], ["In", "4c", 0.0649, 0.25, 0.4771], ["O", "4c", 0.4488, 0.25, 0.6222], ["O", "8d", 0.199, 0.5655, 0.6976]], "relaxed_in": "r²SCAN+U (U = 2.4 eV on Ni)", "starting_structure": "a calculated one from the Alexandria database"}, "values": {"conductivity_W_per_m_K": null}, "ground_state": {"method": "r²SCAN+U", "program": "our DFT code", "energy_above_hull_meV_per_atom": 68, "magnetic_order": "ferromagnetic"}, "notes_on_the_results": {"notes": ["No conductivity was calculated, since the Boltzmann equation needs every phonon to be real.", "The imaginary modes weren't calculated again with more k-points, although too few can make one where the bands are steep.", "There are imaginary modes at 1 of the 8 wavevectors that were calculated. The lowest calculated mode is 309i cm⁻¹ at Γ. It has 100% of its kinetic energy on O. O moves furthest. So the crystal, as calculated, would distort at 0 K.", "The remaining notes are on the crystal's structure and ground state.", "The crystal comes out as a metal with its U, which suits insulators: a U favours moments, and an order of charges or orbitals that would open a gap can be missed."]}, "run_times": {"this_property": ["Our DFT code, r²SCAN+U single point, 81 runs (spin-polarised): from 18 s (20 atoms, 192 k-points) to 2.3 min (40 atoms, 96 k-points) on 16 vCPUs, summing to 1.9 h.", "phonopy, phonon spectrum and thermal properties from given force constants (20 atoms): 2 s on 4 vCPUs (AMD EPYC).", "phonopy, phonon density of states from given force constants (20 atoms): 2 s on 4 vCPUs (AMD EPYC).", "Together these used 30 vCPU-hours."]}}